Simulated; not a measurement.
{"series": "Ir(CH2CHCH2)(CO)2* → Ir(CO)2* + CH2CHCH2*, on the clean faces of conductors", "what_changes": "the face", "about": "These values are gathered from the members' own records, and the series may have further members that aren't given here. A pair of members is compared in the methods that have both. The methods disagree on it if two put it in opposite orders, each by more than any stated margin, and it's otherwise too close to tell if one is within that margin. Signs are counted likewise. A percentage is null where the mean size is within the margin. Agreement between methods doesn't show that they're right.", "quantities": [{"quantity": "the reaction's energy, in eV", "methods_and_checks": ["Plane-wave PAW DFT. rev-vdW-DF2 made the structures and vibrations, from starts that learned potentials proposed, and r²SCAN+rVV10, optB88-vdW and RPBE are single points on those structures. optB88-vdW is close kin to rev-vdW-DF2, so their agreement shows little, and RPBE has no dispersion, so it binds large fragments too weakly. A star marks what is adsorbed. Each fragment is alone in its cell on a clean face, where a film that grows is crowded and rough. Energies are electronic, with no zero-point energy unless they say so. Against 9 binding energies of H, O and small molecules on Ru, Rh and Ir, derived from measurements, the mean absolute error was 0.33 eV (29% of the mean size) in rev-vdW-DF2, 0.49 (43%) in r²SCAN+rVV10, 0.33 (29%) in optB88-vdW and 0.29 (25%) in RPBE. In rev-vdW-DF2, all of them were too strong. RPBE's error is mostly that of NH₃ and two alkanes, which it binds too weakly or not at all. In rev-vdW-DF2, 7 differences between them of over 0.2 eV (0.61 on average) were 25% off, and 100% had the right sign. So rev-vdW-DF2 missed our pass mark (0.2 eV and 25%, with differences under 50% off and 85% right in sign). Trends between faces are barely tested. No measured case had a halogen, a precursor or a large ligand, or was on Mo or a compound. In all 26 whole reactions that were checked against tabulated enthalpies (of metal halides, carbonyls and RuO₄), all four methods put the way from the gaseous precursor to the film too far uphill, by a mean 1.6 to 1.9 eV a molecule (47% to 57% of the mean size). Their spread doesn't show this error, and how it's shared among the steps is unknown."], "members": [{"member": "Ir(100)", "rev-vdW-DF2": -0.34, "r²SCAN+rVV10": -0.35, "optB88-vdW": -0.36, "RPBE": -0.48}, {"member": "Ir(111)", "rev-vdW-DF2": 0.03, "r²SCAN+rVV10": 0.05, "optB88-vdW": 0.0, "RPBE": -0.01}, {"member": "Ir(211)", "rev-vdW-DF2": -0.71, "r²SCAN+rVV10": -0.78, "optB88-vdW": -0.71, "RPBE": -0.91}, {"member": "IrAl(110)", "rev-vdW-DF2": -0.08, "r²SCAN+rVV10": -0.08, "optB88-vdW": -0.12, "RPBE": -0.11}, {"member": "IrSi(011)", "rev-vdW-DF2": -0.82, "r²SCAN+rVV10": -0.94, "optB88-vdW": -0.76, "RPBE": -0.9}], "agreement": {"margin": 0.05, "all methods but RPBE": {"on_each_member's_sign": {"agree": 4, "disagree": 0, "too_close_to_tell": 1}, "on_each_pair's_order": {"agree": 9, "disagree": 0, "too_close_to_tell": 1}}, "all methods": {"on_each_member's_sign": {"agree": 4, "disagree": 0, "too_close_to_tell": 1}, "on_each_pair's_order": {"agree": 9, "disagree": 0, "too_close_to_tell": 1}}, "r²SCAN+rVV10 against rev-vdW-DF2": {"on_each_member's_sign": {"agree": 4, "disagree": 0, "too_close_to_tell": 1}, "on_each_pair's_order": {"agree": 10, "disagree": 0}, "mean_difference": -0.036, "mean_absolute_difference_as_percent_of_the_mean_size": 11.1, "mean_absolute_difference_in_changes_between_members_as_percent_of_their_mean_size": 15.0}, "optB88-vdW against rev-vdW-DF2": {"on_each_member's_sign": {"agree": 4, "disagree": 0, "too_close_to_tell": 1}, "on_each_pair's_order": {"agree": 9, "disagree": 0, "too_close_to_tell": 1}, "mean_difference": -0.006, "mean_absolute_difference_as_percent_of_the_mean_size": 7.6, "mean_absolute_difference_in_changes_between_members_as_percent_of_their_mean_size": 9.9}, "RPBE against rev-vdW-DF2": {"on_each_member's_sign": {"agree": 4, "disagree": 0, "too_close_to_tell": 1}, "on_each_pair's_order": {"agree": 9, "disagree": 0, "too_close_to_tell": 1}, "mean_difference": -0.098, "mean_absolute_difference_as_percent_of_the_mean_size": 24.7, "mean_absolute_difference_in_changes_between_members_as_percent_of_their_mean_size": 18.9}}}, {"quantity": "the barrier, as the rise from the reactants to the highest of them, the top and the products, in eV", "methods_and_checks": ["Plane-wave PAW DFT. rev-vdW-DF2 made the structures and vibrations, from starts that learned potentials proposed, and r²SCAN+rVV10, optB88-vdW and RPBE are single points on those structures. optB88-vdW is close kin to rev-vdW-DF2, so their agreement shows little, and RPBE has no dispersion, so it binds large fragments too weakly. A star marks what is adsorbed. Each fragment is alone in its cell on a clean face, where a film that grows is crowded and rough. Energies are electronic, with no zero-point energy unless they say so. Against 15 barriers of small molecules on Ru, Rh, Ir and NiAl, derived from measurements (three are those of functionals that match molecular beams, one of them RPBE), the mean absolute error was 0.41 eV (46% of the mean size) in rev-vdW-DF2, 0.50 (55%) in r²SCAN+rVV10, 0.35 (39%) in optB88-vdW and 0.16 (18%) in RPBE. On average rev-vdW-DF2 put the 7 from the gas 0.56 eV (77%) too low, the 5 splittings on the surface 0.29 eV (31%) too low and the 3 recombinations 0.28 eV (22%) too high. In rev-vdW-DF2, 29 differences between them of over 0.2 eV (0.87 on average) were 58% off, and 86% had the right sign. So rev-vdW-DF2 missed our pass mark (0.2 eV and 25%, with differences under 50% off and 85% right in sign). RPBE met it. Trends between faces are barely tested. No measured case had a halogen, a precursor or a large ligand, or was on Mo or a silicide. In all 26 whole reactions that were checked against tabulated enthalpies (of metal halides, carbonyls and RuO₄), all four methods put the way from the gaseous precursor to the film too far uphill, by a mean 1.6 to 1.9 eV a molecule (47% to 57% of the mean size). Their spread doesn't show this error, and how it's shared among the steps is unknown."], "members": [{"member": "Ir(100)", "note": "The Ir–C distance is already 2.73 Å in the minimum before this saddle, which is past what counts as a bond.", "rev-vdW-DF2": 0.16, "r²SCAN+rVV10": 0.05, "optB88-vdW": 0.22, "RPBE": 0.23}, {"member": "Ir(111)", "rev-vdW-DF2": 0.83, "r²SCAN+rVV10": 0.92, "optB88-vdW": 0.81, "RPBE": 1.04}, {"member": "Ir(211)", "rev-vdW-DF2": 0.35, "r²SCAN+rVV10": 0.32, "optB88-vdW": 0.37, "RPBE": 0.33}, {"member": "IrAl(110)", "rev-vdW-DF2": 0.9, "r²SCAN+rVV10": 1.05, "optB88-vdW": 0.81, "RPBE": 1.11}, {"member": "IrSi(011)", "rev-vdW-DF2": 0.07, "r²SCAN+rVV10": 0.13, "optB88-vdW": 0.01, "RPBE": 0.0}], "agreement": {"margin": 0.05, "all methods but RPBE": {"on_each_member's_sign": {"agree": 3, "disagree": 0, "too_close_to_tell": 2}, "on_each_pair's_order": {"agree": 8, "disagree": 1, "too_close_to_tell": 1}}, "all methods": {"on_each_member's_sign": {"agree": 3, "disagree": 0, "too_close_to_tell": 2}, "on_each_pair's_order": {"agree": 8, "disagree": 1, "too_close_to_tell": 1}}, "r²SCAN+rVV10 against rev-vdW-DF2": {"on_each_member's_sign": {"agree": 4, "disagree": 0, "too_close_to_tell": 1}, "on_each_pair's_order": {"agree": 9, "disagree": 1}, "mean_difference": 0.032, "mean_absolute_difference_as_percent_of_the_mean_size": 19.0, "mean_absolute_difference_in_changes_between_members_as_percent_of_their_mean_size": 27.5}, "optB88-vdW against rev-vdW-DF2": {"on_each_member's_sign": {"agree": 4, "disagree": 0, "too_close_to_tell": 1}, "on_each_pair's_order": {"agree": 9, "disagree": 0, "too_close_to_tell": 1}, "mean_difference": -0.018, "mean_absolute_difference_as_percent_of_the_mean_size": 10.8, "mean_absolute_difference_in_changes_between_members_as_percent_of_their_mean_size": 16.3}, "RPBE against rev-vdW-DF2": {"on_each_member's_sign": {"agree": 4, "disagree": 0, "too_close_to_tell": 1}, "on_each_pair's_order": {"agree": 10, "disagree": 0}, "mean_difference": 0.08, "mean_absolute_difference_as_percent_of_the_mean_size": 25.1, "mean_absolute_difference_in_changes_between_members_as_percent_of_their_mean_size": 33.9}}}]}